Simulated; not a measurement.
{"formula": "Sc2FeGeSi", "space_group": "C2/m", "property": "orbital make-up of the electronic states", "method": {"name": "r²SCAN, with Löwdin's projections of the states", "program": "our DFT code", "known_error": "In our tests on 61 crystals, our DFT code and VASP agreed within 0.05 eV on a centre and 1 point on a share nine times in ten, but another choice of orbitals often changes a share by 10 to 60% of itself, and typically moves a centre by 0.1 eV, or by 0.3 for an early metal's d and 0.7 for a metal's p."}, "notes": ["Our DFT code projects the states on free atoms' orbitals, made orthogonal by Löwdin's method, and our own script averages over energy, so counts and shares are approximate.", "A shell's centre is the mean energy of the middle 80% of its filled states, over all its element's atoms, and its marks are the means around their 10% and 90% points. Its count includes its share of the bonds, so a formally empty shell has one too.", "Energies are from the Fermi level, and states are counted down to −12 eV, or −17 for Sc 3d, Ge 4s, Ge 4p and Si 3p. A shell may have gaps between its marks, so its centre is a mean and needn't be a level. Weight in a distant band can pull a mark far out, and the centre too.", "Densities of states are of both spins, and are converged to about 5%, except beside narrow peaks and in dips. Those at the Fermi level are averaged over about 0.1 eV, so beside a steep edge they take in its tail.", "The rest of the states lies in shells that aren't named, such as most elements' outer s, or in no orbital, as between the atoms. Most metals' empty p shells aren't projected on, so their neighbours' counts and shares take in part of that weight.", "The d shell of Sc is wide enough to take in part of the neighbours' states, so its weight in the filled states and at the Fermi level can be too high.", "The remaining notes are on the crystal's structure and ground state.", "r²SCAN puts the magnetic metals Cr, Fe and Co too low in energy beside many of their compounds, so one that has been made can seem unstable, most of all where that element is among its competing phases.", "r²SCAN can give a metal moments that are too large, or that the real one lacks, and can choose the wrong order."], "caution": "The crystal's structure or ground state is in some doubt; see the notes after the results.", "structure": {"cell": {"a": 10.036, "b": 4.038, "c": 9.537, "beta": 117.83}, "sites": [["Sc", "4i", 0.0039, 0, 0.3258], ["Sc", "4i", 0.184, 0, 0.1021], ["Fe", "4i", 0.2803, 0, 0.6414], ["Ge", "4i", 0.3536, 0, 0.4297], ["Si", "4i", 0.4874, 0, 0.1198]], "relaxed_in": "r²SCAN", "starting_structure": "a calculated one from the Open Quantum Materials Database"}, "values": {"filled_shells": {"Sc 3d": {"electrons_per_atom": 1.9, "centre_eV": -1.93, "lower_mark_eV": -6.0, "upper_mark_eV": -0.3}, "Fe 3d": {"electrons_per_atom": 6.9, "centre_eV": -2.37, "lower_mark_eV": -4.0, "upper_mark_eV": -0.6}, "Ge 4s": {"electrons_per_atom": 1.4, "centre_eV": -9.32, "lower_mark_eV": -11.0, "upper_mark_eV": -5.0}, "Ge 4p": {"electrons_per_atom": 3.2, "centre_eV": -3.4, "lower_mark_eV": -6.2, "upper_mark_eV": -1.2}, "Si 3p": {"electrons_per_atom": 3.3, "centre_eV": -2.99, "lower_mark_eV": -5.7, "upper_mark_eV": -1.3}}, "states_at_the_fermi_level_per_eV_per_atom": 0.35, "mean_states_per_eV_per_atom_in_ranges_from_the_fermi_level": {"−1.5 to 0 eV": 0.69, "−0.3 to 0 eV": 0.49, "0 to 0.3 eV": 0.64, "0 to 1.5 eV": 0.68}, "shares_at_the_fermi_level_percent": {"Sc 3d": 52, "Fe 3d": 29, "Si 3p": 6, "Ge 4p": 5, "the rest": 8}, "states_at_the_fermi_level_per_eV_per_atom_of_its_element": {"Sc 3d": 0.46, "Fe 3d": 0.51, "Ge 4s": 0.009, "Ge 4p": 0.093, "Si 3p": 0.098}}, "ground_state": {"method": "r²SCAN", "program": "our DFT code", "energy_above_hull_meV_per_atom": 79, "magnetic_order": "antiferromagnetic"}, "notes_on_the_results": {"notes": ["Within 1.5 eV of the Fermi level the density of states, per eV and atom and averaged over about 0.1 eV, is highest (0.90) at −1.40 eV. Within 1.5 eV of the Fermi level it is lowest (0.35) at −0.05 eV.", "The remaining notes are on the crystal's structure and ground state.", "In its magnetic order, a distortion shifts atoms by up to 0.04 Å, which is averaged out in the structure that is given."]}, "run_times": {"this_property": ["Our DFT code, r²SCAN single point with density of states (20 atoms, 175 k-points, 936-point k-mesh for the density of states, spin-polarised): 4.2 min on 16 vCPUs (Intel Xeon)."]}}